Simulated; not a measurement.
{"material": "Sc(0001) on VB(101) (CrB structure)", "family": "metal films on borides", "design": {"metal": "Sc(0001)", "substrate": "VB(101)"}, "interface": "Sc(0001) on VB(101) (CrB structure)", "metal_structure": "hcp", "model": "A clean film on a clean face, at 0 K. It is strained to a common cell with at least six of its atoms to a layer, and never to a smaller one or a multiple of that, even where the two lattices match, so it usually meets the face at many different sites. The work of adhesion is the work to part them, or twice the metal's surface energy if that is less. The contact angle follows from it by the Young–Dupré equation.", "method": "r²SCAN+rVV10 with PAW at 450 eV, in the DFT code. The learned potential PET-MAD searched for the face's reconstruction and the film's placing, and DFT relaxed the lowest that it found, with the ceramic's lower half held and the film's outer layers rigid. There is no dipole correction. Each material's crystal and surface energy, and an insulator's band edges, were calculated once beforehand, and aren't among this design's timed runs.", "check_against_measurements": {"summary": "The work of adhesion was compared with published wetting, mostly read at second hand (Samsonov 1973, Passerone 2006 and 2007, and others). Nearly all is of liquid drops, whose works were divided by 0.78, the median ratio of the liquids' measured tensions to the calculated surface energies. On 18 pairs, changes were 1.21 J/m² off, against 1.36 for predicting none. All 18 were calculated to wet fully, though 13 were measured at over 90°, perhaps on oxidised faces. Each value is then twice the metal's surface energy, whatever the substrate. With one disputed pair, Cu on TiB₂, the method is no better than predicting no change. The height is unchecked. Those pairs are all on TiB₂, ZrB₂ and HfB₂, so the other borides are unchecked, as are films of Sb, Bi and compounds.", "properties": {"work of adhesion": {"bar": "missed, with an error in a change of 1.21 J/m² where at most 0.45 was allowed, and 55% of signs right where 80% were needed", "least_change_taken_as_resolved": "1.3 J/m²"}}}, "work_of_adhesion_J_per_m2": 3.0, "work_to_part_J_per_m2": 3.86, "work_to_part_before_sides_relax_J_per_m2": 4.22, "work_to_part_by_PET_MAD_J_per_m2": 3.55, "contact_angle_degrees": 0, "metal_surface_energy_J_per_m2": 1.5, "ceramic_surface_energy_mean_of_both_faces_J_per_m2": 3.91, "first_layer_above_highest_ceramic_atom_angstrom": 1.81, "first_layer_to_nearest_ceramic_atom": {"Sc–V": {"least_angstrom": 2.6, "mean_angstrom": 2.76}, "Sc–B": {"least_angstrom": 2.26, "mean_angstrom": 2.46}}, "in_the_top_angstrom_of_a_cell_of_the_bare_face": "4 B and 2 V", "area_angstrom2": 67.6, "film_principal_strains": [0.0512, -0.0369], "angle_as_laid_between_film_shortest_in_plane_bond_and_face_shortest_repeat_degrees": 20.7, "k_mesh": [4, 3, 1], "crystals": ["VB is indexed in Cmcm, with a = 3.025 Å, b = 7.993 Å, c = 2.954 Å, as DFT relaxed it. It started from the Crystallography Open Database's entry 2107291, which PET-MAD relaxed first."], "structure_relaxed_by_PET_MAD": {"cell_angstrom": [[-8.457, 0.0, 0.0], [-4.228, -7.993, 0.0], [0.0, 0.0, 28.171]], "elements": ["V", "V", "V", "V", "B", "B", "B", "B", "V", "V", "V", "V", "B", "B", "B", "B", "V", "V", "V", "V", "B", "B", "B", "B", "V", "V", "V", "V", "B", "B", "B", "B", "V", "V", "B", "B", "V", "V", "B", "B", "V", "V", "V", "V", "B", "B", "B", "B", "V", "V", "V", "V", "B", "B", "B", "B", "V", "V", "V", "V", "B", "B", "B", "B", "Sc", "Sc", "Sc", "Sc", "Sc", "Sc", "Sc", "Sc", "Sc", "Sc", "Sc", "Sc", "Sc", "Sc", "Sc", "Sc", "Sc", "Sc", "Sc", "Sc", "Sc", "Sc", "Sc", "Sc", "Sc", "Sc", "Sc", "Sc"], "positions_angstrom": [[-7.904, -2.786, 5.536], [-3.676, -2.786, 5.536], [-5.79, -1.212, 5.536], [-1.561, -1.212, 5.536], [-7.862, -0.554, 5.5], [-3.634, -0.554, 5.5], [-5.748, -3.444, 5.5], [-9.977, -3.444, 5.5], [-6.819, -6.838, 6.544], [-11.048, -6.838, 6.544], [-4.705, -5.153, 6.545], [-8.934, -5.153, 6.545], [-6.813, -4.53, 6.384], [-2.584, -4.53, 6.384], [-4.698, -7.461, 6.384], [-8.927, -7.461, 6.384], [-5.725, -2.806, 7.592], [-1.497, -2.806, 7.592], [-7.839, -1.191, 7.592], [-3.611, -1.191, 7.592], [-5.718, -0.486, 7.57], [-1.49, -0.486, 7.57], [-7.833, -3.511, 7.57], [-3.604, -3.511, 7.57], [-4.645, -6.813, 8.627], [-8.873, -6.813, 8.627], [-6.759, -5.177, 8.627], [-10.987, -5.177, 8.627], [-4.645, -4.499, 8.627], [-8.873, -4.499, 8.627], [-6.759, -7.491, 8.627], [-10.987, -7.491, 8.627], [-7.79, -2.814, 9.719], [-3.559, -2.82, 9.718], [-7.787, -0.513, 9.71], [-3.556, -0.51, 9.698], [-5.672, -1.189, 9.708], [-1.446, -1.18, 9.713], [-5.672, -3.484, 9.718], [-9.9, -3.489, 9.706], [-6.703, -6.796, 10.704], [-10.933, -6.825, 10.744], [-4.585, -5.168, 10.75], [-8.812, -5.164, 10.76], [-6.716, -4.479, 10.752], [-2.476, -4.486, 10.75], [-4.604, -7.501, 10.738], [-8.828, -7.507, 10.726], [-5.621, -2.863, 11.862], [-9.843, -2.809, 11.83], [-7.74, -1.147, 11.829], [-3.489, -1.167, 11.816], [-5.607, -0.555, 11.881], [-1.406, -0.496, 11.919], [-7.751, -3.468, 11.914], [-3.479, -3.483, 11.935], [-4.544, -6.79, 12.779], [-8.798, -6.809, 12.731], [-6.679, -5.191, 12.803], [-10.888, -5.284, 12.768], [-4.504, -4.548, 12.853], [-8.811, -4.515, 12.928], [-6.711, -7.371, 12.72], [-10.856, -7.516, 12.846], [-8.458, -5.756, 15.103], [-11.429, -6.995, 15.103], [-12.113, -10.659, 14.318], [-14.542, -8.307, 14.678], [-15.312, -11.337, 14.471], [-17.778, -9.134, 14.284], [-13.757, -4.778, 15.088], [-13.144, -11.92, 17.481], [-11.86, -5.101, 17.593], [-12.586, -8.631, 17.466], [-14.894, -6.325, 17.586], [-15.612, -9.741, 17.372], [-9.489, -7.483, 17.574], [-18.614, -10.782, 17.39], [-8.383, -5.865, 20.079], [-11.403, -7.007, 20.079], [-12.007, -10.432, 20.079], [-14.423, -8.149, 20.079], [-15.027, -11.574, 20.079], [-17.444, -9.29, 20.079], [-13.819, -4.723, 20.079], [-13.215, -11.955, 22.671], [-12.007, -5.104, 22.671], [-12.611, -8.529, 22.671], [-15.027, -6.246, 22.671], [-15.631, -9.671, 22.671], [-9.591, -7.387, 22.671], [-18.652, -10.813, 22.671]]}, "structure_relaxed_by_DFT": {"cell_angstrom": [[-8.457, 0.0, 0.0], [-4.228, -7.993, 0.0], [0.0, 0.0, 28.171]], "elements": ["V", "V", "V", "V", "B", "B", "B", "B", "V", "V", "V", "V", "B", "B", "B", "B", "V", "V", "V", "V", "B", "B", "B", "B", "V", "V", "V", "V", "B", "B", "B", "B", "V", "V", "B", "B", "V", "V", "B", "B", "V", "V", "V", "V", "B", "B", "B", "B", "V", "V", "V", "V", "B", "B", "B", "B", "V", "V", "V", "V", "B", "B", "B", "B", "Sc", "Sc", "Sc", "Sc", "Sc", "Sc", "Sc", "Sc", "Sc", "Sc", "Sc", "Sc", "Sc", "Sc", "Sc", "Sc", "Sc", "Sc", "Sc", "Sc", "Sc", "Sc", "Sc", "Sc", "Sc", "Sc", "Sc", "Sc"], "positions_angstrom": [[-7.904, -2.786, 5.536], [-3.676, -2.786, 5.536], [-5.79, -1.212, 5.536], [-1.561, -1.212, 5.536], [-7.862, -0.554, 5.5], [-3.634, -0.554, 5.5], [-5.748, -3.444, 5.5], [-9.977, -3.444, 5.5], [-6.819, -6.838, 6.544], [-11.048, -6.838, 6.544], [-4.705, -5.153, 6.545], [-8.934, -5.153, 6.545], [-6.813, -4.53, 6.384], [-2.584, -4.53, 6.384], [-4.698, -7.461, 6.384], [-8.927, -7.461, 6.384], [-5.725, -2.806, 7.592], [-1.497, -2.806, 7.592], [-7.839, -1.191, 7.592], [-3.611, -1.191, 7.592], [-5.718, -0.486, 7.57], [-1.49, -0.486, 7.57], [-7.833, -3.511, 7.57], [-3.604, -3.511, 7.57], [-4.645, -6.813, 8.627], [-8.873, -6.813, 8.627], [-6.759, -5.177, 8.627], [-10.987, -5.177, 8.627], [-4.645, -4.499, 8.627], [-8.873, -4.499, 8.627], [-6.759, -7.491, 8.627], [-10.987, -7.491, 8.627], [-7.792, -2.815, 9.71], [-3.565, -2.823, 9.714], [-7.79, -0.509, 9.71], [-3.556, -0.507, 9.698], [-5.677, -1.185, 9.702], [-1.451, -1.177, 9.706], [-5.674, -3.489, 9.718], [-9.903, -3.494, 9.704], [-6.703, -6.797, 10.693], [-10.931, -6.819, 10.728], [-4.586, -5.178, 10.735], [-8.816, -5.169, 10.739], [-6.717, -4.48, 10.748], [-2.481, -4.49, 10.741], [-4.606, -7.503, 10.737], [-8.828, -7.511, 10.724], [-5.623, -2.86, 11.852], [-9.854, -2.819, 11.8], [-7.74, -1.156, 11.8], [-3.5, -1.17, 11.794], [-5.607, -0.556, 11.891], [-1.407, -0.515, 11.937], [-7.749, -3.474, 11.914], [-3.486, -3.479, 11.936], [-4.541, -6.794, 12.771], [-8.806, -6.794, 12.723], [-6.679, -5.201, 12.785], [-10.894, -5.28, 12.749], [-4.515, -4.562, 12.846], [-8.805, -4.523, 12.901], [-6.732, -7.375, 12.713], [-10.87, -7.509, 12.836], [-8.465, -5.729, 15.082], [-11.438, -6.936, 15.092], [-12.118, -10.629, 14.29], [-14.548, -8.247, 14.702], [-15.421, -11.274, 14.39], [-17.758, -9.102, 14.293], [-13.831, -4.758, 15.093], [-13.082, -11.91, 17.432], [-11.793, -5.098, 17.512], [-12.531, -8.633, 17.427], [-14.851, -6.345, 17.516], [-15.582, -9.764, 17.32], [-9.428, -7.516, 17.487], [-18.577, -10.783, 17.336], [-8.384, -5.848, 19.996], [-11.404, -6.99, 19.996], [-12.008, -10.416, 19.996], [-14.425, -8.132, 19.996], [-15.029, -11.558, 19.996], [-17.445, -9.274, 19.996], [-13.82, -4.706, 19.996], [-13.216, -11.938, 22.588], [-12.008, -5.087, 22.588], [-12.612, -8.513, 22.588], [-15.029, -6.229, 22.588], [-15.633, -9.655, 22.588], [-9.592, -7.371, 22.588], [-18.653, -10.797, 22.588]]}, "work_of_adhesion_is_capped": "The calculated work to part is larger than the metal's own work of cohesion, so the work of adhesion is the latter. The work to part is the interface's, and a margin of under about 0.1 J/m² doesn't settle which would break first.", "run_times": ["search of a film's placings with PET-MAD (92 atoms): 67 s on 16 vCPUs (AMD EPYC).", "r²SCAN+rVV10 relaxation of a slab, 5 runs (28 to 92 atoms): 27 to 238 s each on 16 vCPUs (AMD EPYC, Intel Xeon)."]}